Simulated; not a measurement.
{"material": "amorphous SiO₂/largely crystalline HfO₂ with an oxide layer of 75% Ge and 25% Pa", "family": "dipole layers between amorphous silica and largely crystalline hafnia", "design": {"dopant": "Pa", "codopant": "Ge", "share": 75}, "added_cations_1e14_per_cm2": {"Ge": 5.44, "Pa": 1.81}, "method": "Learned potentials made this structure. NEP89 quenched the two films, and PET-MAD relaxed them, and then, with every mass set to 25 u, melted the middle of the stack at 5000 K, held it at 3200 K for 4.5 ps, cooled it to 1400 K in 9 ps and then to 100 K, and relaxed it. r²SCAN at 500 eV (PAW, Γ point, dipole correction) then relaxed it for up to 12 steps, towards 0.12 eV/Å. Atoms tagged 0 stayed where the potentials put them, and those tagged 2 moved as one body. The undoped stacks' and crystalline oxides' values were calculated beforehand in the DFT code, with the same PAW files. A threshold shift is the vacuum step of a blank, which is the same stack with a layer of HfO₂, less this stack's.", "check_against_measurements": "This method missed its check: for six elements, differences between mean shifts were 0.32 V off, where 0.25 was allowed and predicting no change gives 0.44. That supports a large change's direction, and not its size. The other quantities are unchecked. No measured shift was compared for Ge. No measured shift was compared for Pa.", "limits": "There is no silicon channel, gate metal or fixed charge, and the layer was put at the interface by hand. The potentials have no explicit long-range electrostatics. PET-MAD's energies favour large dipoles more than r²SCAN's do, so it probably exaggerates differences between layers. The slab's free faces can set its gap. The melt's height is fixed by an assumed volume for each oxide, which the added thickness mostly repeats.", "note": "This is one small glass. Its step scatters from glass to glass by 0.6 to 1.2 V, depending on the layer, so only the mean of many is a prediction. A state's shares are as the DFT code divides it among the atoms, and another division would give other shares.", "zero_of_the_shifts": "The blank only adds HfO₂ to HfO₂, which should shift nothing, yet its vacuum step lies 0.26 ± 0.05 V from that of the stack with no layer, for an unknown cause. So the zero of these shifts is unsure by about that much, and those from the blank were mostly more negative than the measured ones. This layer's mean shift is negative from the blank and positive from the stack with no layer, so the calculation doesn't show which way it moves a threshold.", "threshold_shift_of_all_cells_V": {"mean": -0.126, "standard_error": 0.066, "cells": 125, "mean_from_the_stack_with_no_layer": 0.135}, "r2SCAN": {"vacuum_step_hafnia_less_silica_eV": -0.628, "slab_gap_eV": 2.738, "highest_filled_state_shares": {"Si": 0.0, "O": 0.95, "Hf": 0.05, "Ge": 0.0, "Pa": 0.0}, "lowest_empty_state_shares": {"Si": 0.0, "O": 0.14, "Hf": 0.0, "Ge": 0.0, "Pa": 0.85}, "threshold_shift_V": -0.333, "largest_force_left_eV_per_angstrom": 0.113, "dopants": {"Ge": {"effective_coordination_number": 4.12, "oxygen_bond_angstrom": 1.77, "share_of_its_oxygens_on_Si": 0.36, "share_of_its_oxygens_on_Hf": 0.45}, "Pa": {"effective_coordination_number": 5.0, "oxygen_bond_angstrom": 2.169, "share_of_its_oxygens_on_Si": 0.25, "share_of_its_oxygens_on_Hf": 0.67}}, "Si_O_Si_bridges": 41, "oxygens_on_one_Si": 14, "O_O_bonds": 0}, "structure_from_the_learned_potentials": {"cell_angstrom": [10.5, 10.5, 29.0], "elements": "Si O Si O O Si Si O Si O O O O Si O Si O O O O Si O Si O O Si Si Si O O O O Si O O Si O O O Si O O O Si O Si O O O O O O O Si Si O O O O O O O Si Si Si O Si O O Si O O Hf Hf Hf Hf Hf O O O Hf Hf O Hf Hf O O O O O O Hf O O O O O O Hf Hf O Hf O O O O O O Hf O O O Hf O Hf O Hf Hf O O O O O Hf O Hf O O O O O Hf Hf O Hf Hf O O O O O O O O O Ge O O O O Ge Ge Pa O Pa O O O Ge O O O Ge O Ge O O O O", "tags": "1111001010010000000001011110000101010010101000101011001100011111111100112221222221112211211212121111121211121212221211212212121212211221211121221111111111111111111111111", "positions_angstrom": [[7.172, 4.786, 8.916], [6.655, 4.264, 12.327], [0.592, 2.033, 11.039], [8.634, 9.229, 11.82], [0.617, 8.298, 5.57], [5.634, 7.336, 8.251], [5.414, 4.366, 11.294], [6.863, 6.361, 8.7], [10.171, 9.782, 11.604], [8.092, 10.269, 7.646], [0.619, 5.64, 5.706], [4.695, 7.699, 9.53], [3.835, 1.949, 5.08], [0.667, 4.243, 6.536], [4.625, 6.351, 7.425], [8.202, 0.136, 6.052], [4.425, 3.103, 7.321], [7.179, 9.641, 5.24], [0.771, 4.534, 8.134], [8.822, 2.155, 8.281], [4.677, 1.736, 8.16], [5.968, 4.081, 9.779], [8.435, 2.931, 6.914], [0.108, 9.442, 10.085], [7.3, 7.379, 13.367], [1.827, 3.611, 15.218], [3.13, 2.768, 12.761], [1.352, 7.004, 6.166], [7.817, 1.752, 5.929], [5.42, 7.312, 5.078], [9.778, 3.491, 6.214], [0.937, 1.35, 9.571], [3.579, 0.453, 5.723], [8.023, 5.151, 14.457], [2.006, 3.444, 6.103], [3.759, 6.766, 10.5], [9.753, 10.49, 5.572], [1.272, 7.04, 7.8], [2.744, 5.846, 9.622], [5.799, 8.831, 5.645], [3.768, 1.686, 13.77], [2.869, 7.014, 5.618], [4.285, 3.359, 11.81], [7.788, 0.97, 8.695], [6.238, 1.427, 8.484], [0.658, 9.84, 6.068], [8.474, 4.723, 9.845], [2.009, 0.063, 5.513], [0.226, 6.007, 10.166], [0.725, 9.852, 7.677], [7.997, 0.728, 10.276], [6.472, 10.176, 12.958], [3.978, 0.544, 7.301], [3.627, 3.347, 5.926], [9.692, 4.969, 10.868], [2.676, 9.725, 9.391], [5.976, 8.555, 7.238], [4.214, 4.76, 5.327], [7.401, 4.099, 7.437], [0.54, 4.535, 15.553], [8.162, 9.359, 15.325], [4.018, 1.585, 9.642], [8.644, 6.415, 13.599], [1.269, 5.876, 8.94], [7.014, 3.96, 13.867], [4.8, 5.848, 11.319], [1.15, 10.268, 9.162], [9.222, 5.739, 12.23], [4.566, 9.791, 5.162], [4.319, 6.324, 5.822], [10.25, 0.896, 11.857], [10.353, 3.484, 11.077], [6.841, 4.332, 22.39], [9.429, 2.579, 23.488], [4.178, 9.581, 23.481], [9.738, 8.263, 16.228], [9.431, 9.579, 23.486], [8.282, 0.832, 23.914], [5.432, 6.08, 21.905], [2.711, 6.081, 22.101], [1.595, 4.332, 22.392], [2.419, 7.841, 18.673], [8.576, 1.518, 16.424], [0.151, 2.84, 19.854], [9.428, 6.078, 23.488], [5.472, 4.335, 23.865], [3.854, 0.873, 20.129], [1.487, 4.308, 20.25], [0.222, 7.834, 23.854], [9.095, 6.776, 17.442], [6.102, 9.766, 18.181], [1.595, 7.832, 22.384], [5.72, 9.308, 15.308], [8.281, 4.332, 23.916], [5.546, 1.298, 16.016], [0.222, 4.327, 23.862], [6.956, 6.845, 19.628], [3.065, 3.714, 16.248], [4.182, 0.16, 14.906], [5.117, 3.306, 16.625], [5.01, 4.934, 17.848], [6.844, 7.827, 22.386], [9.264, 4.388, 19.622], [2.708, 2.584, 22.104], [6.715, 4.069, 20.132], [2.377, 3.857, 13.717], [3.898, 2.46, 18.211], [0.184, 2.574, 21.906], [2.73, 4.252, 18.582], [7.962, 6.078, 22.094], [3.317, 9.64, 18.436], [5.429, 2.59, 21.905], [6.845, 0.832, 22.386], [2.708, 9.583, 22.093], [2.525, 0.994, 18.523], [5.471, 0.833, 23.853], [5.205, 2.418, 19.875], [5.001, 9.711, 19.764], [8.282, 7.825, 23.914], [6.408, 0.794, 20.342], [7.957, 2.584, 22.1], [3.032, 7.836, 23.911], [1.16, 0.925, 20.151], [4.179, 2.583, 23.491], [9.235, 8.074, 20.158], [1.592, 0.832, 22.387], [2.798, 0.584, 16.313], [3.031, 0.83, 23.912], [8.819, 9.588, 17.739], [0.18, 9.583, 21.901], [5.472, 7.832, 23.857], [7.084, 0.07, 16.721], [5.261, 5.845, 19.656], [3.031, 4.335, 23.922], [4.18, 6.082, 23.49], [8.799, 6.358, 19.276], [5.431, 9.578, 21.898], [3.119, 9.09, 14.184], [8.938, 1.896, 19.262], [1.404, 8.112, 20.264], [0.187, 6.077, 21.907], [1.304, 2.838, 18.188], [0.222, 0.827, 23.86], [7.954, 9.579, 22.104], [2.437, 6.042, 17.956], [7.152, 10.118, 11.33], [0.35, 9.698, 15.234], [9.685, 7.15, 14.549], [5.698, 9.875, 10.358], [0.744, 9.034, 12.562], [6.973, 8.916, 14.12], [1.046, 0.507, 16.001], [9.269, 3.29, 15.787], [0.646, 0.482, 17.727], [10.138, 9.662, 19.354], [3.394, 10.327, 11.91], [8.03, 2.723, 14.068], [2.931, 7.602, 11.593], [2.489, 8.959, 12.59], [4.076, 4.23, 20.148], [4.328, 7.644, 19.69], [5.761, 3.933, 14.866], [4.003, 10.455, 10.3], [0.899, 2.139, 15.25], [7.88, 3.282, 18.894], [6.42, 2.427, 18.174], [8.094, 4.155, 17.344], [2.0, 2.201, 11.781], [0.727, 8.405, 17.714]]}, "structure_after_r2SCAN": {"cell_angstrom": [10.5, 10.5, 29.0], "elements": "Si O Si O O Si Si O Si O O O O Si O Si O O O O Si O Si O O Si Si Si O O O O Si O O Si O O O Si O O O Si O Si O O O O O O O Si Si O O O O O O O Si Si Si O Si O O Si O O Hf Hf Hf Hf Hf O O O Hf Hf O Hf Hf O O O O O O Hf O O O O O O Hf Hf O Hf O O O O O O Hf O O O Hf O Hf O Hf Hf O O O O O Hf O Hf O O O O O Hf Hf O Hf Hf O O O O O O O O O Ge O O O O Ge Ge Pa O Pa O O O Ge O O O Ge O Ge O O O O", "tags": "1111001010010000000001011110000101010010101000101011001100011111111100112221222221112211211212121111121211121212221211212212121212211221211121221111111111111111111111111", "positions_angstrom": [[7.188, 4.788, 8.917], [6.686, 4.227, 12.311], [0.648, 1.988, 11.034], [8.661, 9.202, 11.81], [0.617, 8.298, 5.57], [5.634, 7.336, 8.251], [5.436, 4.329, 11.288], [6.863, 6.361, 8.7], [10.199, 9.748, 11.6], [8.092, 10.269, 7.646], [0.619, 5.64, 5.706], [4.702, 7.682, 9.538], [3.835, 1.949, 5.08], [0.667, 4.243, 6.536], [4.625, 6.351, 7.425], [8.202, 0.136, 6.052], [4.425, 3.103, 7.321], [7.179, 9.641, 5.24], [0.771, 4.534, 8.134], [8.822, 2.155, 8.281], [4.677, 1.736, 8.16], [5.995, 4.063, 9.774], [8.435, 2.931, 6.914], [0.154, 9.405, 10.088], [7.398, 7.219, 13.373], [1.978, 3.378, 15.288], [3.216, 2.652, 12.771], [1.352, 7.004, 6.166], [7.817, 1.752, 5.929], [5.42, 7.312, 5.078], [9.778, 3.491, 6.214], [0.998, 1.309, 9.573], [3.579, 0.453, 5.723], [8.129, 4.945, 14.427], [2.006, 3.444, 6.103], [3.77, 6.72, 10.484], [9.753, 10.49, 5.572], [1.272, 7.04, 7.8], [2.777, 5.8, 9.579], [5.799, 8.831, 5.645], [3.901, 1.536, 13.707], [2.869, 7.014, 5.618], [4.324, 3.302, 11.799], [7.788, 0.97, 8.695], [6.238, 1.427, 8.484], [0.658, 9.84, 6.068], [8.51, 4.717, 9.819], [2.009, 0.063, 5.513], [0.263, 5.99, 10.167], [0.725, 9.852, 7.677], [7.994, 0.702, 10.276], [6.499, 10.022, 12.995], [3.978, 0.544, 7.301], [3.627, 3.347, 5.926], [9.741, 4.918, 10.836], [2.714, 9.673, 9.327], [5.976, 8.555, 7.238], [4.214, 4.76, 5.327], [7.401, 4.099, 7.437], [0.669, 4.267, 15.645], [8.282, 9.19, 15.322], [4.026, 1.553, 9.643], [8.729, 6.252, 13.616], [1.29, 5.867, 8.932], [7.057, 3.816, 13.82], [4.809, 5.807, 11.314], [1.188, 10.228, 9.156], [9.295, 5.62, 12.228], [4.566, 9.791, 5.162], [4.319, 6.324, 5.822], [10.276, 0.865, 11.843], [10.409, 3.437, 11.026], [7.048, 3.973, 22.372], [9.636, 2.22, 23.47], [4.385, 9.222, 23.463], [9.843, 8.061, 16.265], [9.638, 9.22, 23.468], [8.489, 0.474, 23.896], [5.639, 5.721, 21.887], [2.917, 5.722, 22.083], [1.802, 3.973, 22.374], [2.614, 7.51, 18.622], [8.806, 1.28, 16.325], [0.363, 2.494, 19.837], [9.635, 5.719, 23.47], [5.679, 3.976, 23.847], [4.071, 0.541, 20.104], [1.685, 3.962, 20.247], [0.429, 7.475, 23.836], [9.122, 6.561, 17.434], [6.249, 9.486, 18.149], [1.802, 7.473, 22.367], [5.809, 9.069, 15.314], [8.487, 3.973, 23.898], [5.747, 1.088, 15.939], [0.428, 3.968, 23.844], [7.12, 6.596, 19.735], [3.238, 3.445, 16.285], [4.371, -0.014, 14.822], [5.298, 3.049, 16.614], [5.249, 4.632, 17.863], [7.051, 7.468, 22.368], [9.499, 4.074, 19.522], [2.914, 2.225, 22.087], [6.956, 3.738, 20.08], [2.49, 3.7, 13.789], [4.144, 2.147, 18.194], [0.39, 2.215, 21.888], [2.935, 3.924, 18.606], [8.169, 5.719, 22.076], [3.514, 9.308, 18.384], [5.636, 2.231, 21.887], [7.052, 0.473, 22.369], [2.914, 9.224, 22.075], [2.76, 0.674, 18.505], [5.678, 0.474, 23.835], [5.449, 2.072, 19.851], [5.184, 9.366, 19.753], [8.488, 7.466, 23.896], [6.612, 0.438, 20.323], [8.164, 2.225, 22.082], [3.238, 7.477, 23.894], [1.368, 0.57, 20.14], [4.385, 2.224, 23.473], [9.485, 7.705, 20.13], [1.799, 0.473, 22.369], [3.008, 0.353, 16.269], [3.238, 0.471, 23.894], [8.992, 9.372, 17.759], [0.387, 9.224, 21.883], [5.679, 7.473, 23.84], [7.267, -0.115, 16.774], [5.451, 5.534, 19.685], [3.238, 3.976, 23.904], [4.387, 5.723, 23.472], [8.93, 6.046, 19.254], [5.638, 9.219, 21.88], [3.215, 8.973, 14.122], [9.16, 1.566, 19.234], [1.63, 7.824, 20.223], [0.394, 5.718, 21.89], [1.555, 2.484, 18.204], [0.428, 0.468, 23.842], [8.161, 9.22, 22.086], [2.608, 5.698, 17.957], [7.17, 10.082, 11.352], [0.509, 9.45, 15.252], [9.776, 6.958, 14.57], [5.718, 9.855, 10.372], [0.758, 8.999, 12.568], [7.069, 8.746, 14.138], [1.244, 0.251, 16.006], [9.384, 3.028, 15.595], [0.883, 0.148, 17.728], [10.388, 9.321, 19.385], [3.361, 10.257, 11.853], [8.039, 2.537, 13.946], [2.896, 7.528, 11.555], [2.499, 8.885, 12.567], [4.302, 3.892, 20.149], [4.481, 7.302, 19.667], [5.837, 3.772, 14.846], [4.016, 10.405, 10.267], [1.067, 1.895, 15.269], [8.122, 2.954, 18.832], [6.676, 2.056, 18.12], [8.327, 3.794, 17.244], [2.036, 2.148, 11.811], [0.851, 8.087, 17.743]]}, "run_times": ["melt and quench of 2 cells with the learned potential PET-MAD, 64 runs (169 atoms): 3,075 to 6,263 s each on 4 vCPUs (AMD EPYC, Intel Xeon).", "r²SCAN relaxation, 128 runs (169 atoms): 196 to 2,552 s each on 16 vCPUs (AMD EPYC, Intel Xeon).", "HSE06 single point, 4 runs (169 atoms): 433 to 587 s each on 16 vCPUs (AMD EPYC)."]}